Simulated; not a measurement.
{"series": "The step along [-12-10] between (10-10) terraces, on the (40-41) faces of hcp crystals", "what_changes": "the crystal", "about": "These values are gathered from the members' own records, and the series may have further members that aren't given here. A pair of members is compared in the methods that have both. The methods disagree on it if two put it in opposite orders, each by more than any stated margin, and it's otherwise too close to tell if one is within that margin. Signs are counted likewise. A percentage is null where the mean size is within the margin. Agreement between methods doesn't show that they're right.", "quantities": [{"quantity": "the step's energy, in meV/Å, with its lowest ending", "methods_and_checks": [{"for": ["Co"], "about": "Single points in VASP on PBEsol's structures, each stretched to the method's own bulk lattice, at 0 K and with no reconstruction. The slabs are about 18 Å thick, with 0.3 eV of smearing. The method missed our check against 13 measured step energies: r²SCAN+rVV10 was within 20% on Cu, Ag, Pt and Pb, but far off on TiN(111) and Nb(110). Its dipoles were 28% and 76% under two measured ones. For cobalt, r²SCAN+rVV10 may be unreliable. Unlike PBEsol, RPBE and the LDA, it puts the fcc crystal below the hcp one in our runs, and its energies of steps on fcc Co(100) are 53 to 71% above PBEsol's."}, {"for": ["Ru"], "about": "Single points in VASP on PBEsol's structures, each stretched to the method's own bulk lattice, at 0 K and with no reconstruction. The slabs are about 18 Å thick, with 0.3 eV of smearing. The method missed our check against 13 measured step energies: r²SCAN+rVV10 was within 20% on Cu, Ag, Pt and Pb, but far off on TiN(111) and Nb(110). Its dipoles were 28% and 76% under two measured ones."}], "members": [{"member": "Co", "r²SCAN+rVV10": 131.8, "PBEsol": 130.5, "RPBE": 106.4, "LDA": 137.6}, {"member": "Ru", "note": "Of the first ending: In r²SCAN+rVV10, spin lowers the thinner slab by 19 meV for each period of step, so that method's values, which are without spin, aren't of its lowest state. The other methods weren't tried with spin.", "r²SCAN+rVV10": 106.6, "PBEsol": 97.9, "RPBE": 77.9, "LDA": 102.9}], "agreement": {"margin": 3.0, "all methods": {"on_each_member's_sign": {"agree": 2, "disagree": 0}, "on_each_pair's_order": {"agree": 1, "disagree": 0}}, "PBEsol against r²SCAN+rVV10": {"on_each_member's_sign": {"agree": 2, "disagree": 0}, "on_each_pair's_order": {"agree": 1, "disagree": 0}, "mean_difference": -5.0, "mean_absolute_difference_as_percent_of_the_mean_size": 4.2, "mean_absolute_difference_in_changes_between_members_as_percent_of_their_mean_size": 29.4}, "RPBE against r²SCAN+rVV10": {"on_each_member's_sign": {"agree": 2, "disagree": 0}, "on_each_pair's_order": {"agree": 1, "disagree": 0}, "mean_difference": -27.0, "mean_absolute_difference_as_percent_of_the_mean_size": 22.7, "mean_absolute_difference_in_changes_between_members_as_percent_of_their_mean_size": 13.1}, "LDA against r²SCAN+rVV10": {"on_each_member's_sign": {"agree": 2, "disagree": 0}, "on_each_pair's_order": {"agree": 1, "disagree": 0}, "mean_difference": 1.05, "mean_absolute_difference_as_percent_of_the_mean_size": 4.0, "mean_absolute_difference_in_changes_between_members_as_percent_of_their_mean_size": 37.7}}}, {"quantity": "the step's dipole, in debye for each period, with its lowest ending", "methods_and_checks": [{"for": ["Co"], "about": "Single points in VASP on PBEsol's structures, each stretched to the method's own bulk lattice, at 0 K and with no reconstruction. The slabs are about 18 Å thick, with 0.3 eV of smearing. The method missed our check against 13 measured step energies: r²SCAN+rVV10 was within 20% on Cu, Ag, Pt and Pb, but far off on TiN(111) and Nb(110). Its dipoles were 28% and 76% under two measured ones. For cobalt, r²SCAN+rVV10 may be unreliable. Unlike PBEsol, RPBE and the LDA, it puts the fcc crystal below the hcp one in our runs, and its energies of steps on fcc Co(100) are 53 to 71% above PBEsol's."}, {"for": ["Ru"], "about": "Single points in VASP on PBEsol's structures, each stretched to the method's own bulk lattice, at 0 K and with no reconstruction. The slabs are about 18 Å thick, with 0.3 eV of smearing. The method missed our check against 13 measured step energies: r²SCAN+rVV10 was within 20% on Cu, Ag, Pt and Pb, but far off on TiN(111) and Nb(110). Its dipoles were 28% and 76% under two measured ones."}], "members": [{"member": "Co", "r²SCAN+rVV10": -0.014, "PBEsol": -0.022, "RPBE": -0.011, "LDA": -0.025}, {"member": "Ru", "note": "Of the first ending: In r²SCAN+rVV10, spin lowers the thinner slab by 19 meV for each period of step, so that method's values, which are without spin, aren't of its lowest state. The other methods weren't tried with spin.", "r²SCAN+rVV10": -0.031, "PBEsol": -0.028, "RPBE": -0.026, "LDA": -0.026}], "agreement": {"margin": 0.02, "all methods": {"on_each_member's_sign": {"agree": 1, "disagree": 0, "too_close_to_tell": 1}, "on_each_pair's_order": {"agree": 0, "disagree": 0, "too_close_to_tell": 1}}, "PBEsol against r²SCAN+rVV10": {"on_each_member's_sign": {"agree": 1, "disagree": 0, "too_close_to_tell": 1}, "on_each_pair's_order": {"agree": 0, "disagree": 0, "too_close_to_tell": 1}, "mean_difference": -0.0025, "mean_absolute_difference_as_percent_of_the_mean_size": 24.4, "mean_absolute_difference_in_changes_between_members_as_percent_of_their_mean_size": null}, "RPBE against r²SCAN+rVV10": {"on_each_member's_sign": {"agree": 1, "disagree": 0, "too_close_to_tell": 1}, "on_each_pair's_order": {"agree": 0, "disagree": 0, "too_close_to_tell": 1}, "mean_difference": 0.004, "mean_absolute_difference_as_percent_of_the_mean_size": 17.8, "mean_absolute_difference_in_changes_between_members_as_percent_of_their_mean_size": null}, "LDA against r²SCAN+rVV10": {"on_each_member's_sign": {"agree": 1, "disagree": 0, "too_close_to_tell": 1}, "on_each_pair's_order": {"agree": 0, "disagree": 0, "too_close_to_tell": 1}, "mean_difference": -0.003, "mean_absolute_difference_as_percent_of_the_mean_size": 35.6, "mean_absolute_difference_in_changes_between_members_as_percent_of_their_mean_size": null}}}]}